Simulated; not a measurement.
{"formula": "K4SrBr6", "space_group": "R-3c", "property": "effective masses", "method": {"name": "r²SCAN+rVV10 without spin–orbit coupling or phonons, as the bare bands' conductivity masses, averaged over each edge's carriers at 300 K", "program": "The DFT code and BoltzTraP2 26.3.1", "known_error": "We have no test on bands as narrow as its holes', whose masses depend strongly on the functional, and whose real carriers often hop as small polarons, while in our tests the electrons' masses of 12 semiconductors were 8% off HSE06's."}, "notes": ["A carrier's mass is the harmonic mean over directions.", "The distance to the next band is the least at one k-point, among the states within 0.1 eV of the edge.", "Coordinates of k are in the reciprocal axes of the conventional cell.", "The remaining notes are on the crystal's structure and ground state.", "The gap of a halide in r²SCAN+rVV10 is typically 25 to 35% too narrow, by our tests."], "caution": "Some of these results are doubtful; see the notes after them.", "structure": {"cell": {"a": 12.945, "c": 15.802}, "sites": [["K", "6a", 0, 0, 0.25], ["K", "18e", 0.3793, 0, 0.25], ["Sr", "6b", 0, 0, 0], ["Br", "36f", 0.0326, 0.2009, 0.3896]], "relaxed_in": "r²SCAN+rVV10", "starting_structure": "a calculated one from the Alexandria database"}, "values": {"electron_mass_mₑ": 0.38, "electron_masses_by_direction_mₑ": {"in the ab plane": 0.39, "along c": 0.37}, "electron_density_of_states_mass_mₑ": 0.38, "effective_density_of_conduction_states_at_300_K_per_cm3": 5.8e+18, "conduction_bottom_at": "Γ", "distance_to_the_next_conduction_band_eV": 1.19, "hole_mass_mₑ": 7.2, "hole_masses_by_direction_mₑ": {"in the ab plane": 5.2, "along c": 30}, "hole_density_of_states_mass_mₑ": 15, "effective_density_of_valence_states_at_300_K_per_cm3": 1.4e+21, "valence_top_at": "near k = (0.04, 0.47, 0.38)", "distance_to_the_next_valence_band_eV": 0.0}, "ground_state": {"method": "r²SCAN+rVV10", "program": "dft", "energy_above_hull_meV_per_atom": 37, "magnetic_order": "none"}, "notes_on_the_results": {"notes": ["With spin–orbit coupling the valence top is at Γ, so the holes' masses may differ from these."]}, "run_times": {"this_property": ["r²SCAN+rVV10 single point with band energies, 6 runs (22 atoms, 3×3×3 k-mesh): from 12 s (bands at 16 k-points) to 97 s (bands at 118 k-points) on 16 vCPUs, summing to 3.6 min.", "r²SCAN+rVV10 single point with band energies (22 atoms, 3×3×3 k-mesh, bands at 1 k-point): 15 s on 4 vCPUs (Intel Xeon).", "BoltzTraP2, band interpolation and Boltzmann transport (22 atoms, 15 bands, 364 irreducible k-points): 9 s on 4 vCPUs (Intel Xeon).", "Together these used 60 vCPU-minutes."]}}